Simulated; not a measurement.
{"formula": "GdFe3(BO3)4", "space_group": "R32", "property": "relaxed structure and ground state", "method": {"name": "optB88-vdW", "program": "VASP 6.6.1", "in_general": "The crystal is relaxed with density functional theory in VASP, a plane-wave PAW code, using optB88-vdW, a nonlocal van der Waals functional, with spin. DFT starts from a learned potential's guess (PET-MAD or PET-OMat) where that lies near the starting structure, and from the starting structure too where the guess goes far. A few collinear magnetic orders are tried wherever a moment survives, and the relaxation keeps the starting symmetry unless such an order lowers it. All this is at 0 K, for perfectly ordered crystals, without zero-point energy, spin–orbit coupling or a Hubbard U. VASP gives the energies, forces and stresses, and our own optimiser moves the atoms and the cell, with the stress corrected for the finite cutoff.", "caveats": ["This functional's exchange is a GGA's, which makes a magnetic insulator's gap far too narrow, or closes it. In our test rev-vdW-DF2 gave NiCl₂ 1.0 eV, where HSE06 gave 4.2."]}, "notes": ["This functional's exchange is a GGA's, which makes a magnetic insulator's gap far too narrow, or closes it. In our test rev-vdW-DF2 gave NiCl₂ 1.0 eV, where HSE06 gave 4.2."], "structure": {"cell": {"a": 9.623, "c": 7.615}, "sites": [["Gd", "3a", 0, 0, 0], ["Fe", "9d", 0.5484, 0, 0], ["B", "3b", 0, 0, 0.5], ["B", "9e", 0.4493, 0, 0.5], ["O", "9e", 0.5927, 0, 0.5], ["O", "9e", 0.8562, 0, 0.5], ["O", "18f", 0.0235, 0.2108, 0.1825]], "relaxed_in": "optB88-vdW", "starting_structure": "a measured one from the Crystallography Open Database", "before_relaxation": {"space_group": "R32", "cell": {"a": 9.52, "c": 7.544}, "sites": [["Gd", "3a", 0, 0, 0], ["Fe", "9d", 0.5499, 0, 0], ["B", "3b", 0, 0, 0.5], ["B", "9e", 0.4474, 0, 0.5], ["O", "9e", 0.5913, 0, 0.5], ["O", "9e", 0.8558, 0, 0.5], ["O", "18f", 0.0254, 0.2125, 0.1824]]}}, "values": {"volume_Å3_per_atom": 10.18, "density_g_per_cm3": 4.57, "formation_energy_eV_per_atom": -2.315, "band_gap_eV": 0.99, "least_direct_gap_eV": 1.02, "magnetic_order": "antiferromagnetic", "net_spin_moment_μB_per_formula_unit": 0.0, "largest_atomic_spin_moment_μB": 6.82}, "measured": ["Measured at 297 K: a = 9.520 Å and c = 7.544 Å (Klimin et al., Acta Crystallographica B, 2005; COD 2100206). The relaxed volume is 3.1% larger. In the measured cell, the relaxed fractional coordinates put every atom within 0.02 Å of its measured place."], "notes_on_the_results": {"notes": ["Relaxed GdFe₃(BO₃)₄: space group R32, 20 atoms in the primitive cell, 10.18 Å³ per atom, 4.57 g/cm³", "Neighbours: Gd has 6 O at 2.37 Å [distorted GdO₆ trigonal prism; 6 more O at 3.18 Å]. Fe has 6 O (2 at 1.98, 2 at 2.04 and 2 at 2.05 Å) [FeO₆ octahedron, angles 77 to 102°]. B1 and B2 have 3 O at 1.38 Å. O1 and O2 have 1 B at 1.38 Å and 2 Fe at 2.04 to 2.05 Å. O3 has 1 B at 1.38 Å, 1 Fe at 1.98 Å (B–O–Fe 131°) and 1 Gd at 2.37 Å. The shortest Fe–Fe distance is 3.21 Å and Gd–Fe 3.79 Å.", "Formation energy: −2.315 eV per atom, from hcp Gd (space group P6_3/mmc, antiferromagnetic in optB88-vdW, unlike the real metal), ferromagnetic bcc Fe (space group Im-3m), α-rhombohedral B (space group R-3m) and O₂ molecules.", "Magnetism: antiferromagnetic, with no net moment. Fe spins are opposed in all of the Fe–Fe pairs at 3.21 Å and in all at 4.39 Å. Gd spins are opposed in all of the Gd–Gd pairs at 6.11 Å and in none at 7.53 Å. The spins form alternating (001) layers, 2.5 Å apart. The moments within atomic spheres, whose radii are about 0.4 of each atom's shortest bond and so grow with it, are Gd ±6.82, Fe ±3.77, O3 ±0.08 μB.", "This is the lowest state found from ten collinear starts. On the structure relaxed from parallel spins, rougher runs with fewer k-points give the states these energies in meV per Gd or Fe atom, by the share of pairs that are opposed: this order (all of Fe–Fe at 3.20 Å, all at 4.41 Å and all of Fe–Gd at 3.80 Å), −64; all of Fe–Fe at 3.20 Å, all at 4.41 Å and none of Fe–Gd at 3.80 Å, −62; all of Fe–Fe at 3.20 Å, 1/3 at 4.41 Å and 2/3 of Fe–Gd at 3.80 Å, −58; Fe opposed to Gd (none of Fe–Fe at 3.20 Å, none at 4.41 Å and all of Fe–Gd at 3.80 Å), −4.3; parallel, 0. With each relaxed and with the full k-points, this state lies 64 meV per Gd or Fe atom below parallel spins. The list leaves out further states, from −51 up.", "Band gap (optB88-vdW): 0.99 eV, indirect. The least direct gap is 1.02 eV. That is in the zone of the magnetic cell, which is twice as large as the crystal's primitive cell and folds its bands."]}, "run_times": {"this_calculation": ["VASP, optB88-vdW single point, 15 runs (spin-polarised): from 3.9 min (20 atoms, 4×4×4 k-mesh, light settings) to 69 min (40 atoms, 50 k-points) on 32 vCPUs, summing to 6.0 h.", "The learned potential PET-OMat, finite-difference Hessian to precondition DFT's relaxation, 2 runs: 9 s (40 atoms) and 11 s (20 atoms) on 4 vCPUs (AMD EPYC).", "VASP, optB88-vdW relaxation, 2 runs (spin-polarised): 13 min (20 atoms, 54 k-points, 3 steps) and 44 min (40 atoms, 3×3×3 k-mesh, 4 steps) on 32 vCPUs.", "VASP, optB88-vdW single point with band energies (40 atoms, 50 k-points, bands at 110 k-points, spin-polarised): 3.0 h on 32 vCPUs (Intel Xeon).", "Together these used 319 vCPU-hours."]}}